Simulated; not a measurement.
{"formula": "MgRhCu2", "space_group": "F-43m", "property": "orbital make-up of the electronic states", "method": {"name": "r²SCAN, with Löwdin's projections of the states", "program": "our DFT code", "known_error": "In our tests on 61 crystals, our DFT code and VASP agreed within 0.05 eV on a centre and 1 point on a share nine times in ten, but another choice of orbitals often changes a share by 10 to 60% of itself, and typically moves a centre by 0.1 eV, or by 0.3 for an early metal's d and 0.7 for a metal's p."}, "notes": ["Our DFT code projects the states on free atoms' orbitals, made orthogonal by Löwdin's method, and our own script averages over energy, so counts and shares are approximate.", "A shell's centre is the mean energy of the middle 80% of its filled states, over all its element's atoms, and its marks are the means around their 10% and 90% points. Its count includes its share of the bonds, so a formally empty shell has one too.", "Energies are from the Fermi level, and states are counted down to −12 eV. A shell may have gaps between its marks, so its centre is a mean and needn't be a level. Weight in a distant band can pull a mark far out, and the centre too.", "Densities of states are of both spins, and are converged to about 5%, except beside narrow peaks and in dips. Those at the Fermi level are averaged over about 0.1 eV, so beside a steep edge they take in its tail."], "caution": "Some of these results are doubtful; see the notes after them.", "structure": {"cell": {"a": 5.961}, "sites": [["Mg", "4a", 0, 0, 0], ["Rh", "4c", 0.25, 0.25, 0.25], ["Cu", "4b", 0.5, 0.5, 0.5], ["Cu", "4d", 0.75, 0.75, 0.75]], "relaxed_in": "r²SCAN", "starting_structure": "a calculated one from the Alexandria database"}, "values": {"filled_shells": {"Rh 4d": {"electrons_per_atom": 8.9, "centre_eV": -2.13, "lower_mark_eV": -4.2, "upper_mark_eV": -0.8}, "Cu 3d": {"electrons_per_atom": 9.8, "centre_eV": -2.83, "lower_mark_eV": -4.0, "upper_mark_eV": -1.4}}, "states_at_the_fermi_level_per_eV_per_atom": 0.23, "mean_states_per_eV_per_atom_in_ranges_from_the_fermi_level": {"−1.5 to 0 eV": 0.89, "−0.3 to 0 eV": 0.27, "0 to 0.3 eV": 0.25, "0 to 1.5 eV": 0.32}, "shares_at_the_fermi_level_percent": {"Rh 4d": 33, "Cu 3d": 17, "the rest": 50}, "states_at_the_fermi_level_per_eV_per_atom_of_its_element": {"Rh 4d": 0.31, "Cu 3d": 0.077}}, "ground_state": {"method": "r²SCAN", "program": "our DFT code", "energy_above_hull_meV_per_atom": 90, "magnetic_order": "none"}, "notes_on_the_results": {"notes": ["Within 1.5 eV of the Fermi level the density of states, per eV and atom and averaged over about 0.1 eV, is highest (4.07) at −0.90 eV. It stays above half of that from −1.03 to −0.78 eV. Within 1.5 eV of the Fermi level it is lowest (0.18) at −1.20 eV.", "The rest of the states lies in shells that aren't named, such as most elements' outer s, or in no orbital, as between the atoms. At the Fermi level it is so large that the named shells are a poor description. Most metals' empty p shells aren't projected on, so their neighbours' counts and shares take in part of that weight."]}, "run_times": {"this_property": ["Our DFT code, r²SCAN single point with density of states (4 atoms, 10×10×10 k-mesh, 19×19×19 k-mesh for the density of states): 37 s on 4 vCPUs (Intel Xeon)."]}}